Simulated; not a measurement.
{"series": "A free film of monoclinic (P2₁/c) Hf0.5Zr0.5O2 with (-111) faces, 6 layers of cations thick, at its crystal's own lattice, bare", "what_changes": "the cell, in which a larger one allows more reconstructions", "about": "These values are gathered from the members' own records, and the series may have further members that aren't given here. A pair of members is compared in the methods that have both. The methods disagree on it if two put it in opposite orders, each by more than any stated margin, and it's otherwise too close to tell if one is within that margin. Signs are counted likewise. A percentage is null where the mean size is within the margin. Agreement between methods doesn't show that they're right.", "quantities": [{"quantity": "the mean surface energy of its two faces, in J/m²", "methods_and_checks": ["Single points, in VASP unless another code is named, on r²SCAN+rVV10 structures that the learned potential PET-MAD searched, at 0 K with static nuclei. One-shot HSE06 is HSE06's energy and levels on r²SCAN+rVV10's orbitals, without self-consistency. r²SCAN+rVV10's bare surface energies, as means over Wulff shapes, against 17 measured on oxides, nearly all by calorimetry on powders: 28% off on average (our mark is 25%), and 7 are too large in size; the changes between them are 79% off (mark 50%), and 37 of 49 go the right way. This missed our marks. The measurements disagree too: monoclinic ZrO2 has 3.45 J/m² by its heat of solution (Radha et al., 2009), and 1.93 by that of adsorbing water (Drazin and Castro, 2015). r²SCAN+rVV10's shifts of the outer atoms, against 18 from diffraction on TiO2, Al2O3, MgO and ZnO: 64% off on average (our mark is 40%), and 12 are too large in size; 16 of 18 have the right sign. This missed our marks. A search with twice the effort, from another seed, found a lower form, by over 0.02 J/m², in 0 of 40 bare films that keep their phase. The largest gain was 0.00 J/m², or 0% of their mean surface energy. The records give the forms so found, but a film with no such start may have missed as much."], "members": [{"member": "1×1", "r²SCAN+rVV10": 1.429, "r²SCAN": 1.196, "PBEsol": 1.126, "LDA": 1.34, "one-shot HSE06": 1.083}, {"member": "2×1", "r²SCAN+rVV10": 1.429, "r²SCAN": 1.196, "PBEsol": 1.126, "LDA": 1.341, "one-shot HSE06": 1.082}], "agreement": {"margin": 0.02, "all methods": {"on_each_member's_sign": {"agree": 2, "disagree": 0}, "on_each_pair's_order": {"agree": 0, "disagree": 0, "too_close_to_tell": 1}}, "r²SCAN against r²SCAN+rVV10": {"on_each_member's_sign": {"agree": 2, "disagree": 0}, "on_each_pair's_order": {"agree": 0, "disagree": 0, "too_close_to_tell": 1}, "mean_difference": -0.233, "mean_absolute_difference_as_percent_of_the_mean_size": 16.3, "mean_absolute_difference_in_changes_between_members_as_percent_of_their_mean_size": null}, "PBEsol against r²SCAN+rVV10": {"on_each_member's_sign": {"agree": 2, "disagree": 0}, "on_each_pair's_order": {"agree": 0, "disagree": 0, "too_close_to_tell": 1}, "mean_difference": -0.303, "mean_absolute_difference_as_percent_of_the_mean_size": 21.2, "mean_absolute_difference_in_changes_between_members_as_percent_of_their_mean_size": null}, "LDA against r²SCAN+rVV10": {"on_each_member's_sign": {"agree": 2, "disagree": 0}, "on_each_pair's_order": {"agree": 0, "disagree": 0, "too_close_to_tell": 1}, "mean_difference": -0.0885, "mean_absolute_difference_as_percent_of_the_mean_size": 6.2, "mean_absolute_difference_in_changes_between_members_as_percent_of_their_mean_size": null}, "one-shot HSE06 against r²SCAN+rVV10": {"on_each_member's_sign": {"agree": 2, "disagree": 0}, "on_each_pair's_order": {"agree": 0, "disagree": 0, "too_close_to_tell": 1}, "mean_difference": -0.347, "mean_absolute_difference_as_percent_of_the_mean_size": 24.2, "mean_absolute_difference_in_changes_between_members_as_percent_of_their_mean_size": null}}}, {"quantity": "the film's energy over the compound's usual crystal, in meV per cation", "methods_and_checks": ["Single points, in VASP unless another code is named, on r²SCAN+rVV10 structures that the learned potential PET-MAD searched, at 0 K with static nuclei. One-shot HSE06 is HSE06's energy and levels on r²SCAN+rVV10's orbitals, without self-consistency. r²SCAN+rVV10's bare surface energies, as means over Wulff shapes, against 17 measured on oxides, nearly all by calorimetry on powders: 28% off on average (our mark is 25%), and 7 are too large in size; the changes between them are 79% off (mark 50%), and 37 of 49 go the right way. This missed our marks. The measurements disagree too: monoclinic ZrO2 has 3.45 J/m² by its heat of solution (Radha et al., 2009), and 1.93 by that of adsorbing water (Drazin and Castro, 2015). r²SCAN+rVV10's shifts of the outer atoms, against 18 from diffraction on TiO2, Al2O3, MgO and ZnO: 64% off on average (our mark is 40%), and 12 are too large in size; 16 of 18 have the right sign. This missed our marks. A search with twice the effort, from another seed, found a lower form, by over 0.02 J/m², in 0 of 40 bare films that keep their phase. The largest gain was 0.00 J/m², or 0% of their mean surface energy. The records give the forms so found, but a film with no such start may have missed as much."], "members": [{"member": "1×1", "r²SCAN+rVV10": 326.7, "r²SCAN": 273.5, "PBEsol": 257.5, "LDA": 306.4, "one-shot HSE06": 247.6}, {"member": "2×1", "r²SCAN+rVV10": 326.8, "r²SCAN": 273.5, "PBEsol": 257.6, "LDA": 306.7, "one-shot HSE06": 247.4}], "agreement": {"margin": 3.0, "all methods": {"on_each_member's_sign": {"agree": 2, "disagree": 0}, "on_each_pair's_order": {"agree": 0, "disagree": 0, "too_close_to_tell": 1}}, "r²SCAN against r²SCAN+rVV10": {"on_each_member's_sign": {"agree": 2, "disagree": 0}, "on_each_pair's_order": {"agree": 0, "disagree": 0, "too_close_to_tell": 1}, "mean_difference": -53.2, "mean_absolute_difference_as_percent_of_the_mean_size": 16.3, "mean_absolute_difference_in_changes_between_members_as_percent_of_their_mean_size": null}, "PBEsol against r²SCAN+rVV10": {"on_each_member's_sign": {"agree": 2, "disagree": 0}, "on_each_pair's_order": {"agree": 0, "disagree": 0, "too_close_to_tell": 1}, "mean_difference": -69.2, "mean_absolute_difference_as_percent_of_the_mean_size": 21.2, "mean_absolute_difference_in_changes_between_members_as_percent_of_their_mean_size": null}, "LDA against r²SCAN+rVV10": {"on_each_member's_sign": {"agree": 2, "disagree": 0}, "on_each_pair's_order": {"agree": 0, "disagree": 0, "too_close_to_tell": 1}, "mean_difference": -20.2, "mean_absolute_difference_as_percent_of_the_mean_size": 6.2, "mean_absolute_difference_in_changes_between_members_as_percent_of_their_mean_size": null}, "one-shot HSE06 against r²SCAN+rVV10": {"on_each_member's_sign": {"agree": 2, "disagree": 0}, "on_each_pair's_order": {"agree": 0, "disagree": 0, "too_close_to_tell": 1}, "mean_difference": -79.2, "mean_absolute_difference_as_percent_of_the_mean_size": 24.3, "mean_absolute_difference_in_changes_between_members_as_percent_of_their_mean_size": null}}}, {"quantity": "the film's gap, in eV", "methods_and_checks": ["Single points, in VASP unless another code is named, on r²SCAN+rVV10 structures that the learned potential PET-MAD searched, at 0 K with static nuclei. One-shot HSE06 is HSE06's energy and levels on r²SCAN+rVV10's orbitals, without self-consistency. The crystals' ionisation energies in HSE06, one-shot or self-consistent, against 9 from photoemission on oxides and GaN: 7% off on average (our mark is 10%), and 3 are too large in size; the changes between them are 71% off (mark 50%), and 24 of 27 go the right way. This missed our marks. A search with twice the effort, from another seed, found a lower form, by over 0.02 J/m², in 0 of 40 bare films that keep their phase. The largest gain was 0.00 J/m², or 0% of their mean surface energy. The records give the forms so found, but a film with no such start may have missed as much. One-shot gaps are wider than self-consistent ones by 10% in TiO2, 32% in CeO2, and within 5% of them in our other compounds that had both."], "members": [{"member": "1×1", "r²SCAN+rVV10": 3.95, "one-shot HSE06": 5.15}, {"member": "2×1", "r²SCAN+rVV10": 3.94, "one-shot HSE06": 5.14}], "agreement": {"margin": 0.05, "one-shot HSE06 against r²SCAN+rVV10": {"on_each_member's_sign": {"agree": 2, "disagree": 0}, "on_each_pair's_order": {"agree": 0, "disagree": 0, "too_close_to_tell": 1}, "mean_difference": 1.2, "mean_absolute_difference_as_percent_of_the_mean_size": 30.4, "mean_absolute_difference_in_changes_between_members_as_percent_of_their_mean_size": null}}}, {"quantity": "the crystal's ionisation energy through the film's faces, as their mean, in eV", "methods_and_checks": ["Single points, in VASP unless another code is named, on r²SCAN+rVV10 structures that the learned potential PET-MAD searched, at 0 K with static nuclei. One-shot HSE06 is HSE06's energy and levels on r²SCAN+rVV10's orbitals, without self-consistency. The crystals' ionisation energies in HSE06, one-shot or self-consistent, against 9 from photoemission on oxides and GaN: 7% off on average (our mark is 10%), and 3 are too large in size; the changes between them are 71% off (mark 50%), and 24 of 27 go the right way. This missed our marks. A search with twice the effort, from another seed, found a lower form, by over 0.02 J/m², in 0 of 40 bare films that keep their phase. The largest gain was 0.00 J/m², or 0% of their mean surface energy. The records give the forms so found, but a film with no such start may have missed as much. One-shot gaps are wider than self-consistent ones by 10% in TiO2, 32% in CeO2, and within 5% of them in our other compounds that had both."], "members": [{"member": "1×1", "r²SCAN+rVV10": 7.21, "one-shot HSE06": 7.94}, {"member": "2×1", "r²SCAN+rVV10": 7.22, "one-shot HSE06": 7.95}], "agreement": {"margin": 0.05, "one-shot HSE06 against r²SCAN+rVV10": {"on_each_member's_sign": {"agree": 2, "disagree": 0}, "on_each_pair's_order": {"agree": 0, "disagree": 0, "too_close_to_tell": 1}, "mean_difference": 0.73, "mean_absolute_difference_as_percent_of_the_mean_size": 10.1, "mean_absolute_difference_in_changes_between_members_as_percent_of_their_mean_size": null}}}, {"quantity": "the mean surface stress, in N/m", "methods_and_checks": ["Single points, in VASP unless another code is named, on r²SCAN+rVV10 structures that the learned potential PET-MAD searched, at 0 K with static nuclei. One-shot HSE06 is HSE06's energy and levels on r²SCAN+rVV10's orbitals, without self-consistency. It hasn't been checked against measurements. A search with twice the effort, from another seed, found a lower form, by over 0.02 J/m², in 0 of 40 bare films that keep their phase. The largest gain was 0.00 J/m², or 0% of their mean surface energy. The records give the forms so found, but a film with no such start may have missed as much."], "members": [{"member": "1×1", "r²SCAN+rVV10": 2.99}, {"member": "2×1", "r²SCAN+rVV10": 3.01}]}]}